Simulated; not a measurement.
{"formula": "V5Si3", "space_group": "P6_3/mcm", "property": "relaxed structure and formation energy", "method": {"name": "r²SCAN", "program": "dft", "known_error": "On magnetic metals in our tests, it missed measured formation enthalpies by 0.08 eV per atom and volumes by 2% on average."}, "notes": ["A learned potential took the relaxation's first steps, and DFT finished it. No distortion of lower symmetry was looked for, except any that an order of spins or orbitals brings, so the crystal may be unstable against one.", "The hull is built from a list of measured and predicted phases of these elements, in the same method. Most of those were relaxed by a learned potential and then loosely by DFT, which in a few left the potential's cell as it was.", "In our tests the cohesive energies of 22 transition metals missed by 0.4 eV per atom on average, and a compound carries its elements' errors in proportion.", "The states at the Fermi level are averaged over about 0.1 eV.", "A label such as V1 counts that element's sites, in the structure's order.", "The formation energy is relative to bcc V and diamond Si.", "A real form can lie above another if it is made at high pressure or temperature. DFT can also misrank two forms, as r²SCAN puts rutile above anatase, and hcp Co above bcc.", "r²SCAN can give a metal moments that are too large, or that the real one lacks, and can choose the wrong order."], "caution": "Some of these results are doubtful; see the notes after them.", "values": {"formation_energy_eV_per_atom": -0.577, "energy_above_hull_meV_per_atom": 45, "cohesive_energy_eV_per_atom": 5.25, "band_gap_eV": 0.0, "states_at_fermi_level_per_eV_per_atom": 0.56, "unenhanced_sommerfeld_coefficient_mJ_per_K2_per_mol_of_atoms": 1.31, "density_g_per_cm3": 5.36, "volume_Å3_per_atom": 13.12, "magnetic_order": "ferrimagnetic", "kind_of_order_is_decided_in_this_method": false, "net_moment_μB_per_formula_unit": 1.93, "dimensions_of_bonding": 3, "is_polar": false, "nearest_neighbours_Å": {"V–V": 2.4, "V–Si": 2.46}, "neighbours": {"V1": "8 V (2 at 2.40 and 6 at 2.98 Å) and 6 Si at 2.49 Å", "V2": "5 Si (2 at 2.46, 1 at 2.55 and 2 at 2.62 Å) and 10 V (4 at 2.97, 4 at 2.98 and 2 at 3.03 Å)", "Si": "9 V at 2.46 to 2.62 Å and 2 Si at 2.82 Å"}, "lowest_mixture_of_other_formulas": [{"formula": "V6Si5", "space_group": "Ibam", "share_of_atoms": 0.611, "formation_energy_eV_per_atom": -0.573, "structure_is_from": "the Materials Project"}, {"formula": "V3Si", "space_group": "Pm-3n", "share_of_atoms": 0.389, "formation_energy_eV_per_atom": -0.509, "structure_is_from": "the Materials Project"}], "energy_above_that_mixture_meV_per_atom": -29}, "measured": ["Measured on V5Si3 (I4/mcm): band gap 0 eV (metallic, no gap).", "Measured: density 5.27 g/cm³ (hexagonal, stabilized by carbon, boron or nitrogen).", "Measured: density 5.27 g/cm³ (hexagonal, Mn5Si3 type, phase marked (C) in the table).", "Measured on V5Si3 (I4/mcm): formation enthalpy -395 kJ/mol.", "Measured on V5Si3 (tetragonal, I4/mcm): formation enthalpy -462.2 kJ/mol.", "Measured on V5Si3 (I4/mcm): formation enthalpy -400 kJ/mol (298 K).", "Measured on V5Si3 (I4/mcm): volume 13.21 Å³/atom (diffraction)."], "structure": {"cell": {"a": 7.105, "c": 4.802}, "sites": [["V", "4d", "1/3", "2/3", 0], ["V", "6g", 0.2463, 0, 0.25], ["Si", "6g", 0.6047, 0, 0.25]], "relaxed_in": "r²SCAN", "before_relaxation": {"source": "a calculated one from the Materials Project", "space_group": "P6_3/mcm", "cell": {"a": 7.112, "c": 4.805}, "sites": [["V", "4d", "1/3", "2/3", 0], ["V", "6g", 0.2459, 0, 0.25], ["Si", "6g", 0.6046, 0, 0.25]]}}, "notes_on_the_results": {"notes": ["The crystal lies 45 meV per atom above another structure of this formula, a measured one (COD 1539602) in space group I4/mcm. That structure has a formation energy of −0.622 eV per atom and 12.8 Å³ per atom, and is listed with 16 atoms in its primitive cell. On its own mesh of k-points, that structure's gap is zero in r²SCAN.", "The relaxed crystal is itself among the listed phases, one from the Materials Project, and the Materials Project or the COD lists a sample in its space group.", "The magnetic order is undecided, since the lowest states are too close to rank with confidence."]}, "run_times": {"relaxation_and_ground_state": ["r²SCAN single point, 7 runs (16 atoms): from 10 s (288 k-points, light settings) to 3.1 min (288 k-points, spin-polarised, light settings) on 4 vCPUs, summing to 8.8 min.", "r²SCAN single point, 47 runs (spin-polarised): from 15 s to 6.9 min (both of those: 16 atoms, 288 k-points, light settings) on 16 vCPUs, summing to 1.7 h.", "r²SCAN single point, 3 runs (16 atoms, 288 k-points, spin-polarised, light settings): 3.2 to 4.7 min each on 32 vCPUs, summing to 12 min.", "r²SCAN relaxation, 3 runs (16 atoms, 216 k-points, spin-polarised): from 48 s (4 steps) to 1.7 min (5 steps) on 16 vCPUs (AMD EPYC), summing to 4.1 min.", "r²SCAN single point with band energies (16 atoms, 490 k-points, bands at 120 k-points, spin-polarised): 32 s on 16 vCPUs (AMD EPYC).", "Together these used 36 vCPU-hours."]}}